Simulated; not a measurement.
{"material": "amorphous HfO₂", "defect": "C in place of Hf", "method": "These results are calculated by density functional theory, in the hybrid HSE06 unless a key names another functional. The film is modelled by 6 periodic cells, with no surface, which were chosen from 12 for a low energy and a wide gap. First the learned potential PET-MAD-S 1.6 quenched them from the melt at about 70 K/ps, with springs to keep hot anions from pairing. r²SCAN then aged each by keeping whichever of over 100 local disturbances lowered it, and r²SCAN+rVV10 relaxed it to zero stress. Plain r²SCAN then relaxed its atoms once more. Each site is a random Hf atom of a cell. The film only relaxes about the defect, and isn't melted or annealed with it, so an impurity that was there during growth may be bonded otherwise. Our plane-wave PAW DFT code relaxed each charge at fixed volume and spin, first in r²SCAN (500 eV) from distorted starts and from the neighbouring charges' structures, and then in HSE06 (450 eV) from the best of those, at Γ. Spin–orbit coupling and zero-point motion are left out. Charged cells have Kumagai and Oba's correction, and vertical levels that of Gake et al., both in our own code, with the film's dielectric constants from perturbation theory in r²SCAN, at Γ in one to three of its cells.", "known_error": "In our tests, mostly on vacancies, H and main-group guests in oxides and nitrides, a site's thermodynamic level in HSE06 moved by 0.05 eV in VASP at the same structures (root mean square), by 0.2 in a cell four times as large, and by 0.2 with 60% more starts, which moved a mean of six sites by 0.1. Most hardly moved, and a few by 1 eV or more. Those starts moved HSE06's vertical levels by 0.4 eV, and formation energies in both HSE06 and r²SCAN by 0.2, apart from two sites in Si₃N₄. Where we compared them, HSE06's gaps of such cells lay from about 1.5 eV under measured ones (SiO₂ and AlN) to about 1 over (Nb₂O₅), so whether a level near an edge is in a real film's gap isn't settled.", "check_against_measurements": "In HSE06, eleven vertical levels in amorphous oxides were 0.9 eV from measured absorption, photoemission and detrapping energies (root mean square), which misses our bar of 0.6, though an absorption also has the attraction that these leave out. The error in a change was 1.2 eV, against 2.1 for predicting none. HSE06's thermodynamic levels in two silicate glasses failed against redox potentials in melts: under 80% of pairs were in order, and changes were worse than predicting none. A melt compensates each charge and these cells don't, and the errors follow the defect's charge, by about 1 eV for each unit.", "definitions": "A level is the Fermi level at which two relaxed charges are equal in energy, whatever barrier lies between them. A vertical level keeps the atoms of its first charge, and has no attraction between electron and hole. Each method's edges are its own highest filled and lowest empty levels of the same cell with nothing added. They can be tail states, and they and the film's own traps can lie on the miscoordinated atoms that a fast quench leaves. U is the level at which a charge gains an electron less that at which it loses one. It is given only at sites where every carrier is on or beside the defect, and the spin on the C changes in both steps with no bond between anions made or broken, so its mean needn't be the difference of the mean levels. A carrier counts as spread if under about half of it lies in a sphere of 15 atoms' volume. So small a cell can't hold a shallow, hydrogen-like state. A state with no unpaired electron is spin-restricted. Each method has its own state of each charge, which is the lowest that it found, except that one with a spread carrier has to be 0.7 eV lower to count, and one with a carrier trapped elsewhere 0.5 eV. Charges that weren't tried can be lower, as the film itself can trap further carriers. A bond is any contact within 0.45 Å of the covalent radii's sum that no third atom bridges at over 80°. Formation energies have the Fermi level at the method's own valence edge, and exchange atoms with graphite and hcp Hf. They leave out what the glass itself gained, where undoing the defect shows a gain. If the C held all the change, its formal valence would be the charge plus 4. An atom's spin or share is that in its Voronoi cell.", "charges_tried": ["+1", "0", "−1", "−2"], "site": "4 of 6", "place_angstrom": [1.32, 0.41, 6.57], "bonds_of_the_Hf_that_was_there_in_r2scan": "O at 2.05, O at 2.06, O at 2.08, O at 2.09, O at 2.15, O at 2.30, O at 2.45 Å", "the_host_cells_atoms_by_number_of_bonds_in_r2scan": {"Hf": {"5": 1, "6": 12, "7": 23}, "O": {"2": 1, "3": 48, "4": 23}}, "structure_before_relaxing_made_from_the_r2scan_host": {"lattice_angstrom": [[10.731, 0.354, -0.204], [0.352, 11.184, -0.263], [-0.196, -0.263, 11.079]], "positions_angstrom": {"Hf1": [8.15, 4.39, 10.36], "Hf2": [6.52, 8.17, 0.96], "Hf3": [5.05, 9.75, 4.28], "Hf4": [5.68, 4.62, 1.51], "Hf5": [9.13, 2.59, 6.93], "Hf6": [9.93, 0.0, 9.22], "Hf7": [9.82, 0.9, 3.98], "Hf8": [9.76, 9.43, 1.29], "Hf9": [4.0, 7.22, 2.78], "Hf10": [4.37, 0.43, 7.4], "Hf11": [1.1, 4.89, 3.71], "Hf12": [6.21, 9.71, 9.57], "Hf13": [2.88, 9.16, 7.96], "Hf14": [6.88, 1.65, 9.15], "Hf15": [8.8, 4.62, 2.67], "Hf16": [0.75, 5.02, 8.54], "Hf17": [2.84, 2.95, 1.49], "Hf18": [4.22, 3.53, 9.6], "Hf19": [8.93, 1.56, 1.19], "Hf20": [5.09, 0.73, 1.25], "Hf21": [7.72, 10.66, 6.11], "Hf22": [0.79, 6.07, 0.69], "Hf23": [3.02, 6.62, 5.92], "Hf24": [1.5, 8.84, 3.81], "Hf25": [3.48, 6.77, 10.52], "Hf26": [8.81, 7.66, 9.38], "Hf27": [3.44, 3.35, 5.3], "Hf28": [8.58, 8.11, 4.08], "Hf29": [6.67, 1.88, 3.67], "Hf30": [6.2, 4.93, 4.94], "Hf31": [9.03, 5.56, 6.01], "Hf32": [1.25, 0.03, 1.23], "Hf33": [10.7, 8.42, 6.75], "Hf34": [1.67, 1.64, 9.66], "Hf35": [5.88, 6.75, 8.15], "O36": [5.63, 9.95, 0.49], "O37": [5.1, 6.67, 1.01], "O38": [7.47, 6.11, 9.5], "O39": [10.81, 1.42, 2.28], "O40": [2.19, 3.48, 8.79], "O41": [7.95, 0.95, 5.09], "O42": [9.07, 11.05, 2.36], "O43": [10.54, 1.93, 5.62], "O44": [8.76, 2.49, 3.21], "O45": [7.03, 6.04, 6.59], "O46": [2.13, 6.72, 3.82], "O47": [0.91, 9.97, 7.49], "O48": [4.83, 2.74, 2.04], "O49": [7.5, 5.55, 1.09], "O50": [7.88, 6.13, 4.14], "O51": [3.53, 10.28, 5.97], "O52": [2.49, 0.38, 8.3], "O53": [5.38, 7.78, 9.98], "O54": [5.5, 0.1, 5.78], "O55": [1.67, 4.58, 1.75], "O56": [1.22, 2.21, 0.44], "O57": [6.34, -0.13, 8.14], "O58": [2.55, 7.16, 1.2], "O59": [5.06, 2.26, 8.2], "O60": [8.18, 8.28, 2.1], "O61": [4.12, 7.58, 7.42], "O62": [6.98, 1.55, 1.65], "O63": [10.22, 4.3, 7.11], "O64": [2.44, 3.2, 3.6], "O65": [2.91, 1.73, 6.24], "O66": [9.73, 9.28, 8.5], "O67": [1.78, 5.71, 10.11], "O68": [10.23, 11.03, 0.0], "O69": [3.05, 0.75, 1.72], "O70": [9.72, 6.76, 7.74], "O71": [7.91, 3.78, 5.74], "O72": [10.1, 5.19, 10.02], "O73": [3.5, 1.85, 10.62], "O74": [8.49, 0.78, 7.7], "O75": [9.36, 9.54, 5.64], "O76": [4.84, 5.41, 3.28], "O77": [4.58, 10.01, 8.48], "O78": [1.73, 8.3, 5.84], "O79": [1.09, 10.66, 4.57], "O80": [3.34, 9.27, 3.18], "O81": [6.86, 3.97, 3.11], "O82": [3.91, 4.5, 0.41], "O83": [5.89, 0.49, 10.49], "O84": [5.64, 8.46, 2.71], "O85": [1.08, 9.51, 1.84], "O86": [5.39, 2.95, 4.89], "O87": [10.1, 4.61, 4.29], "O88": [6.19, 3.38, 10.49], "O89": [7.15, 8.39, 8.21], "O90": [10.33, 7.99, -0.09], "O91": [2.65, 8.36, 9.71], "O92": [4.42, 7.64, 4.81], "O93": [6.98, 9.12, 4.89], "O94": [10.78, 1.75, 8.21], "O95": [1.06, -0.29, 10.27], "O96": [4.49, 5.06, 6.08], "O97": [8.91, 12.51, 9.95], "O98": [8.02, 9.16, -0.31], "O99": [4.52, 5.47, 9.13], "O100": [-0.42, 8.39, 3.39], "O101": [1.52, 6.6, 7.56], "O102": [5.43, 0.21, 3.24], "O103": [2.0, 4.79, 5.6], "O104": [8.94, 3.34, 11.97], "O105": [10.29, 6.02, 2.15], "O106": [8.04, 3.32, 8.59], "O107": [10.03, 7.14, 5.25], "C108": [1.32, 0.41, 6.57]}}, "gap_in_hse06_ev": 5.55, "gap_in_r2scan_ev": 4.42, "levels": [{"charges": "+1/0", "above_valence_edge_in_hse06_ev": 1.1, "below_conduction_edge_in_hse06_ev": 4.45, "above_valence_edge_in_r2scan_ev": 0.42, "notes_on_hse06": ["Here a carrier lies mainly on the film's atoms beyond the defect's first neighbours at charge +1, in a trap that the film has anyway or that the defect made."]}, {"charges": "0/−1", "above_valence_edge_in_hse06_ev": 4.67, "below_conduction_edge_in_hse06_ev": 0.88, "above_valence_edge_in_r2scan_ev": 3.76}, {"charges": "−1/−2", "above_valence_edge_in_hse06_ev": 2.66, "below_conduction_edge_in_hse06_ev": 2.89, "above_valence_edge_in_r2scan_ev": 1.84}, {"charges": "0/−2", "above_valence_edge_in_hse06_ev": 3.67, "below_conduction_edge_in_hse06_ev": 1.88, "above_valence_edge_in_r2scan_ev": 2.8}], "vertical_levels": [{"from_charge": "−1", "to_charge": "0", "above_valence_edge_in_hse06_ev": 2.45, "below_conduction_edge_in_hse06_ev": 3.1}], "u_by_charge_in_hse06_ev": {"−1": -2.01}, "states_in_hse06": [{"charge": "+1", "unpaired_electrons": 1, "carriers": "some trapped elsewhere in the film", "lowest_of_the_charges_tried_at_fermi_levels": "below 1.10 eV", "formation_energy_in_r2scan_ev": 8.29, "correction_included_in_hse06_ev": -0.21, "bonds_of_the_added_C": "O at 1.22, O at 1.30, O at 1.32 Å", "atoms_with_most_spin": [{"atom": "O91", "spin": 0.82, "from_the_added_atom_angstrom": 5.2, "bonds": "Hf at 2.09, Hf at 2.17 Å"}, {"atom": "O53", "spin": 0.15, "from_the_added_atom_angstrom": 6.7, "bonds": "Hf at 2.12, Hf at 2.15, Hf at 2.27, Hf at 2.40 Å"}], "other_minima": [{"uncorrected_energy_over_this_in_hse06_ev": 0.08, "unpaired_electrons": 1}], "unpaired_electrons_tried_in_either_method": [1], "starts": {"HSE06": 3, "r²SCAN": 16}, "largest_force_ev_per_angstrom": 0.025, "relaxed_positions_of_atoms_that_moved_over_0.15_angstrom": {"Hf3": [5.33, 9.84, 4.25], "Hf5": [9.17, 2.55, 7.09], "Hf8": [9.92, 9.43, 1.36], "Hf10": [4.51, 0.51, 7.16], "Hf12": [5.88, 9.76, 9.54], "Hf13": [2.91, 9.21, 7.65], "Hf21": [7.96, 10.58, 6.26], "Hf23": [3.01, 6.46, 5.93], "Hf24": [1.6, 8.82, 3.93], "Hf25": [3.52, 6.59, 10.6], "Hf26": [8.6, 7.83, 9.31], "Hf29": [6.78, 1.91, 3.94], "Hf30": [5.93, 5.19, 4.8], "O36": [5.49, 9.96, 0.55], "O41": [8.27, 0.94, 5.22], "O42": [9.24, 11.04, 2.43], "O43": [10.85, 1.67, 5.85], "O47": [0.95, 9.27, 8.25], "O48": [4.82, 2.77, 1.86], "O51": [4.21, 10.0, 5.97], "O52": [1.54, -0.03, 7.14], "O53": [5.17, 7.81, 9.96], "O54": [5.92, 0.36, 5.73], "O60": [8.24, 8.42, 2.08], "O62": [7.01, 1.49, 1.87], "O65": [3.2, 1.75, 6.36], "O66": [9.26, 9.44, 8.21], "O67": [1.69, 5.88, 10.08], "O68": [10.39, 10.97, 0.02], "O71": [8.03, 3.62, 5.78], "O75": [9.6, 9.56, 5.55], "O76": [4.63, 5.22, 3.08], "O77": [4.16, 10.54, 8.53], "O78": [1.83, 8.4, 5.94], "O79": [1.3, 10.82, 4.73], "O80": [3.49, 9.1, 3.47], "O82": [3.91, 4.61, 0.29], "O85": [1.21, 9.7, 2.06], "O89": [6.88, 8.39, 8.19], "O91": [2.94, 8.35, 9.64], "O92": [4.73, 6.97, 4.79], "O93": [7.15, 9.13, 4.95], "O94": [10.57, 1.79, 8.56], "O95": [1.22, -0.24, 10.27], "O96": [4.38, 4.91, 6.2], "O97": [8.84, 12.33, 10.06], "O98": [7.81, 9.26, -0.41], "O100": [-0.26, 8.25, 3.36], "O101": [1.47, 6.44, 7.43], "C108": [0.93, 0.3, 6.14]}}, {"charge": "0", "unpaired_electrons": 0, "lowest_of_the_charges_tried_at_fermi_levels": "above 1.10 eV and below 3.67 eV", "formation_energy_in_r2scan_ev": 8.71, "bonds_of_the_added_C": "O at 1.24, O at 1.30, O at 1.32 Å", "unpaired_electrons_tried_in_either_method": [0], "starts": {"HSE06": 1, "r²SCAN": 15}, "largest_force_ev_per_angstrom": 0.025, "relaxed_positions_of_atoms_that_moved_over_0.15_angstrom": {"Hf3": [5.23, 9.47, 4.25], "Hf4": [5.69, 4.49, 1.38], "Hf5": [9.12, 2.54, 7.16], "Hf7": [10.29, 1.06, 4.06], "Hf8": [9.89, 9.46, 1.36], "Hf9": [3.96, 7.02, 2.73], "Hf10": [4.6, 0.45, 7.22], "Hf12": [5.95, 9.7, 9.66], "Hf13": [2.92, 9.16, 7.81], "Hf14": [6.84, 1.55, 9.35], "Hf17": [2.84, 2.96, 1.31], "Hf18": [4.14, 3.52, 9.47], "Hf19": [8.91, 1.58, 1.41], "Hf20": [5.19, 0.61, 1.64], "Hf21": [8.0, 10.67, 6.3], "Hf26": [8.67, 7.77, 9.35], "Hf27": [3.59, 3.48, 4.81], "Hf28": [8.71, 8.2, 4.12], "Hf29": [7.15, 2.16, 4.29], "Hf30": [6.0, 5.3, 4.85], "O36": [5.59, 9.83, 0.64], "O39": [10.91, 1.57, 2.2], "O41": [8.73, 1.12, 5.5], "O42": [9.47, 11.1, 2.62], "O43": [11.63, 2.09, 5.82], "O44": [8.97, 2.64, 3.35], "O47": [0.93, 9.69, 7.86], "O48": [4.82, 2.68, 1.86], "O51": [4.29, 10.04, 5.97], "O52": [2.29, 0.78, 7.54], "O54": [6.21, 0.71, 5.84], "O56": [1.21, 2.26, 0.29], "O57": [6.28, -0.24, 8.23], "O60": [8.22, 8.48, 2.14], "O62": [7.05, 1.4, 2.28], "O64": [2.28, 3.1, 3.37], "O65": [3.14, 1.73, 5.84], "O66": [9.41, 9.39, 8.33], "O71": [8.0, 3.64, 5.69], "O73": [3.43, 1.89, 10.42], "O74": [8.42, 0.76, 8.0], "O75": [9.57, 9.57, 5.59], "O76": [4.46, 5.03, 3.23], "O77": [4.29, 10.42, 8.59], "O78": [1.89, 8.35, 5.92], "O79": [1.32, 10.69, 4.48], "O80": [3.47, 8.93, 3.33], "O81": [6.85, 4.13, 3.13], "O83": [5.91, 0.42, 10.75], "O84": [5.77, 8.1, 2.77], "O85": [1.23, 9.55, 1.86], "O86": [5.52, 3.14, 4.9], "O89": [6.96, 8.39, 8.25], "O91": [2.74, 8.28, 9.54], "O92": [4.74, 7.05, 4.76], "O93": [7.15, 9.2, 5.02], "O94": [10.56, 1.81, 8.48], "O97": [8.83, 12.52, 10.19], "O100": [-0.26, 8.22, 3.34], "O101": [1.49, 6.42, 7.42], "O102": [5.15, -0.1, 3.48], "O103": [2.07, 4.67, 5.41], "O104": [8.78, 3.35, 12.06], "C108": [2.01, 1.42, 6.45]}}, {"charge": "−1", "unpaired_electrons": 1, "carriers": "on or beside the defect", "formation_energy_in_r2scan_ev": 12.47, "correction_included_in_hse06_ev": 0.39, "bonds_of_the_added_C": "O at 1.34, O at 1.37, O at 1.39 Å", "atoms_with_most_spin": [{"atom": "C108", "spin": 0.63}], "unpaired_electrons_tried_in_either_method": [1], "starts": {"HSE06": 1, "r²SCAN": 20}, "largest_force_ev_per_angstrom": 0.036, "relaxed_positions_of_atoms_that_moved_over_0.15_angstrom": {"Hf3": [5.2, 9.53, 4.24], "Hf5": [9.27, 2.46, 7.11], "Hf7": [10.27, 1.09, 4.1], "Hf8": [9.88, 9.45, 1.38], "Hf9": [3.96, 7.07, 2.68], "Hf10": [4.51, 0.47, 7.26], "Hf12": [5.99, 9.72, 9.63], "Hf13": [2.87, 9.25, 7.79], "Hf14": [6.87, 1.57, 9.3], "Hf17": [2.88, 2.97, 1.34], "Hf19": [8.91, 1.56, 1.42], "Hf20": [5.21, 0.64, 1.6], "Hf21": [7.92, 10.72, 6.24], "Hf27": [3.45, 3.37, 5.13], "Hf29": [7.09, 2.21, 4.29], "Hf30": [5.92, 5.31, 4.79], "O36": [5.6, 9.86, 0.61], "O39": [10.91, 1.59, 2.23], "O41": [8.64, 1.09, 5.46], "O42": [9.47, 11.09, 2.62], "O43": [11.35, 1.9, 5.98], "O44": [8.95, 2.64, 3.34], "O47": [0.88, 9.71, 7.85], "O48": [4.87, 2.7, 1.8], "O51": [4.27, 10.05, 5.98], "O52": [2.22, 0.57, 7.7], "O54": [6.11, 0.75, 5.83], "O60": [8.21, 8.47, 2.15], "O62": [7.05, 1.38, 2.28], "O65": [2.96, 1.65, 5.99], "O66": [9.47, 9.33, 8.45], "O71": [8.0, 3.59, 5.69], "O73": [3.45, 1.91, 10.44], "O74": [8.47, 0.72, 7.96], "O76": [4.6, 5.17, 3.09], "O77": [4.32, 10.41, 8.62], "O78": [1.85, 8.37, 5.91], "O79": [1.32, 10.69, 4.36], "O80": [3.45, 8.96, 3.33], "O83": [5.92, 0.44, 10.72], "O84": [5.74, 8.15, 2.76], "O86": [5.4, 3.18, 4.84], "O89": [7.0, 8.39, 8.23], "O91": [2.7, 8.32, 9.51], "O92": [4.7, 7.06, 4.76], "O93": [7.1, 9.22, 5.0], "O94": [10.54, 1.84, 8.61], "O96": [4.38, 4.98, 6.17], "O97": [8.81, 12.48, 10.19], "O100": [-0.29, 8.21, 3.36], "O101": [1.47, 6.46, 7.44], "O102": [5.14, -0.07, 3.45], "O104": [8.77, 3.33, 12.04], "C108": [1.82, 1.02, 6.46]}}, {"charge": "−2", "unpaired_electrons": 0, "carriers": "on or beside the defect", "lowest_of_the_charges_tried_at_fermi_levels": "above 3.67 eV", "formation_energy_in_r2scan_ev": 14.31, "correction_included_in_hse06_ev": 0.94, "bonds_of_the_added_C": "O at 1.28, O at 1.30, Hf at 2.22 Å", "unpaired_electrons_tried_in_either_method": [0, 2], "starts": {"HSE06": 1, "r²SCAN": 28}, "largest_force_ev_per_angstrom": 0.035, "relaxed_positions_of_atoms_that_moved_over_0.15_angstrom": {"Hf3": [5.3, 9.81, 4.29], "Hf7": [10.07, 1.07, 4.12], "Hf8": [9.9, 9.48, 1.37], "Hf10": [4.53, 0.27, 7.34], "Hf12": [6.0, 9.71, 9.64], "Hf13": [2.89, 9.03, 7.86], "Hf20": [5.14, 0.74, 1.4], "Hf21": [7.93, 10.62, 6.23], "Hf24": [1.57, 8.95, 3.91], "Hf26": [8.69, 7.8, 9.36], "Hf29": [6.83, 1.96, 3.9], "Hf30": [5.93, 5.13, 4.83], "Hf31": [8.91, 5.48, 5.97], "O41": [8.2, 0.93, 5.19], "O42": [9.27, 11.07, 2.42], "O43": [10.58, 2.16, 5.65], "O47": [0.95, 9.69, 7.86], "O48": [4.8, 2.74, 1.87], "O51": [4.23, 9.83, 6.09], "O52": [2.42, 1.0, 7.63], "O54": [5.84, 0.26, 5.81], "O57": [6.32, -0.26, 8.25], "O62": [7.01, 1.51, 1.87], "O63": [10.09, 4.37, 7.18], "O65": [3.31, 1.21, 5.68], "O66": [9.4, 9.42, 8.33], "O70": [9.74, 6.85, 7.86], "O73": [3.41, 1.91, 10.5], "O75": [9.52, 9.54, 5.57], "O76": [4.63, 5.2, 3.1], "O77": [4.26, 10.29, 8.67], "O80": [3.51, 9.1, 3.47], "O84": [5.74, 8.36, 2.81], "O85": [1.24, 9.58, 1.88], "O89": [6.97, 8.39, 8.24], "O91": [2.72, 8.25, 9.63], "O92": [4.71, 6.95, 4.81], "O93": [7.12, 9.11, 4.96], "O94": [10.53, 1.86, 8.51], "O95": [1.2, -0.2, 10.22], "O96": [4.35, 4.85, 6.18], "O97": [8.8, 12.37, 10.08], "O100": [-0.27, 8.26, 3.35], "C108": [2.55, 1.75, 6.59]}}]}